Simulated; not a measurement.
{"formula": "MgIr2", "space_group": "P6_3/mmc", "property": "relaxed structure and formation energy", "method": {"name": "r²SCAN", "program": "our DFT code", "known_error": "On alloys and other crystals with few anions or none in our tests, it missed measured formation enthalpies by 0.05 eV per atom and volumes by 1.5% on average."}, "notes": ["A learned potential took the relaxation's first steps, and DFT finished it. No distortion of lower symmetry was looked for, except any that an order of spins or orbitals brings, so the crystal may be unstable against one.", "The values with spin–orbit coupling rest on a further run, with no atom moved. All the others leave it out. In our tests on six compounds, our DFT code and VASP differed by 0.01 eV per atom on average in the coupling's effect on the formation energy.", "The hull is built from a list of measured and predicted phases of these elements, in the same method. Most of those were relaxed by a learned potential and then loosely by DFT, which in a few left the potential's cell as it was.", "In our tests the cohesive energies of 22 transition metals missed by 0.4 eV per atom on average, and a compound carries its elements' errors in proportion.", "The states at the Fermi level are averaged over about 0.1 eV.", "A label such as Ir1 counts that element's sites, in the structure's order.", "The formation energy is relative to hcp Mg and fcc Ir."], "values": {"formation_energy_eV_per_atom": -0.318, "energy_above_hull_meV_per_atom": 16, "cohesive_energy_eV_per_atom": 5.64, "band_gap_eV": 0.0, "states_at_fermi_level_per_eV_per_atom": 0.73, "unenhanced_sommerfeld_coefficient_mJ_per_K2_per_mol_of_atoms": 1.71, "density_g_per_cm3": 14.0, "volume_Å3_per_atom": 16.16, "magnetic_order": "none", "formation_energy_with_spin_orbit_eV_per_atom": -0.328, "band_gap_with_spin_orbit_eV": 0.0, "states_at_fermi_level_with_spin_orbit_per_eV_per_atom": 0.71, "dimensions_of_bonding": 3, "is_polar": false, "nearest_neighbours_Å": {"Ir–Ir": 2.5, "Mg–Ir": 2.99}, "neighbours": {"Mg": "12 Ir (6 at 2.99 and 6 at 3.04 Å) and 4 Mg (1 at 3.03 and 3 at 3.20 Å)", "Ir1": "6 Ir at 2.60 Å and 6 Mg at 3.04 Å [icosahedron]", "Ir2": "6 Ir (2 at 2.50, 2 at 2.60 and 2 at 2.67 Å) and 6 Mg (4 at 2.99 and 2 at 3.04 Å) [icosahedron]"}, "lowest_mixture_of_other_formulas": [{"formula": "Mg2Ir3", "space_group": "C2/m", "share_of_atoms": 0.556, "formation_energy_eV_per_atom": -0.377, "structure_is_from": "the Materials Project"}, {"formula": "MgIr3", "space_group": "Imm2", "share_of_atoms": 0.444, "formation_energy_eV_per_atom": -0.28, "structure_is_by_analogy": true}], "energy_above_that_mixture_meV_per_atom": 16}, "measured": ["Measured at an unlisted temperature: a = 5.169 Å and c = 8.385 Å (Zeitschrift für Naturforschung B 59, 943, 2004; COD 7222586). The relaxed volume is 0.1% smaller. In the measured cell, the relaxed fractional coordinates put every atom within 0.02 Å of its measured place.", "Measured: volume 16.17 Å³/atom (diffraction)."], "structure": {"cell": {"a": 5.166, "c": 8.39}, "sites": [["Mg", "4f", "1/3", "2/3", 0.0695], ["Ir", "2a", 0, 0, 0], ["Ir", "6h", 0.828, 0.656, 0.25]], "relaxed_in": "r²SCAN", "before_relaxation": {"source": "a measured one from the Crystallography Open Database", "space_group": "P6_3/mmc", "cell": {"a": 5.169, "c": 8.385}, "sites": [["Mg", "4f", "1/3", "2/3", 0.0677], ["Ir", "2a", 0, 0, 0], ["Ir", "6h", 0.8281, 0.6562, 0.25]]}}, "notes_on_the_results": {"notes": ["Learned potentials relaxed some other structures of this formula and put them higher, and DFT didn't calculate them. The nearest is in space group Fd-3m, and is estimated to lie about 105 meV per atom higher.", "The relaxed crystal is itself among the listed phases, one from the Materials Project, and the Materials Project or the COD lists a sample in its space group.", "No lower state came from starting with parallel or opposed spins."]}, "run_times": {"relaxation_and_ground_state": ["Our DFT code, r²SCAN single point, 9 runs (12 atoms): from 5 s (245 k-points, light settings) to 2.0 min (245 k-points, spin-polarised, light settings) on 4 vCPUs (AMD EPYC), summing to 5.3 min.", "Our DFT code, r²SCAN single point, 3 runs (spin-polarised, light settings): from 37 s to 72 s (both of those: 12 atoms, 245 k-points) on 16 vCPUs (AMD EPYC), summing to 2.6 min.", "Our DFT code, r²SCAN relaxation (12 atoms, 245 k-points, 6 steps): 19 s on 16 vCPUs (AMD EPYC).", "Our DFT code, r²SCAN single point with band energies (12 atoms, 320 k-points, bands at 125 k-points): 9 s on 16 vCPUs (AMD EPYC).", "Our DFT code, r²SCAN single point with density of states (12 atoms, 144 k-points, 1,152-point k-mesh for the density of states): 20 s on 4 vCPUs (AMD EPYC).", "Our DFT code, r²SCAN+SOC single point with density of states (12 atoms, 144 k-points, 1,152-point k-mesh for the density of states): 87 s on 16 vCPUs (AMD EPYC).", "Together these used 96 vCPU-minutes."]}}